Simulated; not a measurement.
{"formula": "Rb3CaCe2S6", "space_group": "C2/m", "property": "Bader charges", "method": {"name": "r²SCAN+rVV10, with Bader's analysis of the density", "program": "our DFT code", "known_error": "In our tests on over 100 crystals, our DFT code's and VASP's mean charges of an element differed by 0.01 e in the median, and by about 0.3 e at most, in perchlorates, where our DFT code's match a calculation with all the electrons."}, "notes": ["A Bader charge is not an oxidation state: in a salt it's usually smaller, and in an alloy it also counts how the atoms share the space.", "Our own script averages the atoms' charges, and gives any maximum of the density on a bond between two like atoms of a non-metal or metalloid to those atoms.", "Electrons between the atoms, as in an electride, count as an atom's unless the density has a maximum there.", "The remaining notes are on the crystal's structure and ground state.", "r²SCAN leaves the 4f electron of trivalent Ce at the Fermi level, which can make an insulator a metal. A partly filled 4f shell has several states in r²SCAN, and a calculation can end in one that is up to 0.1 eV per atom above the lowest.", "r²SCAN+rVV10 can give a metal moments that are too large, or that the real one lacks, and can choose the wrong order."], "caution": "The crystal's structure or ground state is in some doubt; see the notes after the results.", "values": {"mean_charges_e": {"Rb": 0.8, "Ca": 1.53, "Ce": 1.96, "S": -1.31}, "mean_basin_volumes_Å3": {"Rb": 27.9, "Ca": 13.8, "Ce": 19.4, "S": 34.2}}, "structure": {"cell": {"a": 7.215, "b": 12.488, "c": 7.947, "beta": 107.58}, "sites": [["Rb", "2a", 0, 0, 0], ["Rb", "4g", 0, 0.337, 0], ["Ca", "2d", 0, 0.5, 0.5], ["Ce", "4h", 0, 0.1671, 0.5], ["S", "4i", 0.2236, 0, 0.6948], ["S", "8j", 0.2362, 0.3289, 0.6963]], "relaxed_in": "r²SCAN+rVV10", "starting_structure": "a calculated one from the Alexandria database"}, "ground_state": {"method": "r²SCAN+rVV10", "program": "our DFT code", "energy_above_hull_meV_per_atom": 0, "magnetic_order": "antiferromagnetic", "kind_of_order_is_decided_in_this_method": false}, "notes_on_the_results": {"notes": ["The remaining notes are on the crystal's structure and ground state.", "The magnetic order is undecided, since the lowest states are too close to rank with confidence.", "The magnetic order is in doubt, since the runs that ranked the orders may have filled the orbitals differently.", "The ground state's Fermi level lies less than 0.1 eV above a gap of about 1.3 eV, with 2 electrons between them for every 24 atoms, and less than 0.1 eV below a gap of about 0.6 eV, with 2 holes between them for every 24 atoms."]}, "run_times": {"this_property": ["Our DFT code, r²SCAN+rVV10 single point with Bader charges (24 atoms, 144 k-points, spin-polarised): 4.3 min on 16 vCPUs (Intel Xeon)."]}}